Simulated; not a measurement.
{"formula": "Na2BeSiO4", "space_group": "P2_1/c", "property": "point defect", "of": {"defect": "N on O's site", "site": ["O", "4e", 0.4385, 0.168, 0.9254]}, "method": {"name": "HSE06 supercell at one k-point, with the atoms held where r²SCAN left them after a search in PBEsol, and corrected for its size", "program": "VASP 6.6.1, with our DFT code for the band gap and the permittivities, and pydefect 0.10.1 for the correction"}, "notes": ["Only the nearest neighbours are listed, so longer bonds may be left out.", "The remaining notes are on the crystal's structure and ground state.", "The gap in r²SCAN is typically 20 to 30% too narrow, by our tests."], "caution": "Some of these results are doubtful; see the notes after them.", "values": {"host_band_gap_eV": 6.53, "stable_charges": [0, -1], "further_charges_may_be_stable": true, "transition_levels": [{"charges": "0/-1", "above_valence_band_eV": 3.05, "below_conduction_band_eV": 3.48}]}, "structure": {"cell": {"a": 7.023, "b": 4.938, "c": 9.896, "beta": 90.03}, "sites": [["Na", "4e", 0.0015, 0.2097, 0.1102], ["Na", "4e", 0.2642, 0.6837, 0.1397], ["Be", "4e", 0.499, 0.6582, 0.412], ["Si", "4e", 0.278, 0.156, 0.3419], ["O", "4e", 0.0605, 0.2354, 0.3756], ["O", "4e", 0.3143, 0.6635, 0.8787], ["O", "4e", 0.3174, 0.207, 0.1807], ["O", "4e", 0.4385, 0.168, 0.9254]], "relaxed_in": "r²SCAN", "starting_structure": "a calculated one from the Materials Project"}, "ground_state": {"method": "r²SCAN", "program": "our DFT code", "energy_above_hull_meV_per_atom": 0, "magnetic_order": "none"}, "notes_on_the_results": {"notes": ["Charges from +1 to −1 were calculated, in a supercell of 128 atoms whose images lie 12.1 Å apart. There, at one mean-value k-point, away from Γ, VASP relaxed eleven defect structures with PBEsol, and then, with r²SCAN, the best at each charge that the defect held. A relaxation stops, often at its first step in the second functional, once it is predicted to gain under 4 meV more in the first or 8 meV in the second, and that gain is counted. One that runs out of steps may have up to 50 meV left. The size correction (after Kumagai and Oba) uses a static permittivity of 4.8 to 7.7 by axis. Of three sites it is on the one that is lowest at a charge of −1, by 0.25 and 0.58 eV in PBEsol. Its other charges were started only there, and on another site its levels may differ. Of the four sites that O has, only three were calculated.", "VASP then ran HSE06 on three of the defect's structures and on the perfect cell, with the atoms held. Those are the states that were stable in r²SCAN or might become so, and the hybrid hasn't tested any other charge. The valence-band top is the perfect cell's highest level, moved by r²SCAN's step from its k-point to the true top, and the gap of 6.5 eV is HSE06's by our DFT code.", "The study in r²SCAN has these doubts. At a charge of +1, but for the move of the valence-band top to HSE06's, holes are bound hardly more deeply than in the perfect crystal, if at all, and may lie on the host. So that charge isn't counted. Whether a charge more positive than 0 is stable isn't known, since that turns on an energy that this method can't give. The hybrid ran only on its structures, so a level beside a charge of +1 isn't settled here either.", "As the Fermi level rises through the gap, the defect's charge goes from 0 to −1. (0/−1) lies 3.05 eV above the valence-band top and 3.48 eV below the conduction-band bottom. No positive state was found to be stable in the gap (though the crossing (+1/0) lies only 0.21 eV inside the valence band).", "Counting from the valence-band top, the study from r²SCAN's energies, in the same gap, has (+1/0) at 0.22 eV; (0/−1) at 3.10 eV. Not all of that study's levels are settled.", "At a charge of −1, it has 2 Be at 1.63 Å, 1 Si at 1.64 Å and 1 Na at 2.28 Å, where O had 1 Si at 1.65 Å, 2 Be at 1.67 Å and 1 Na at 2.30 Å. At a charge of 0, with one unpaired electron and 77% of the atoms' spin on one N, it has 2 Be at 1.71 Å, 1 Si at 1.72 Å and 1 Na at 2.41 Å, where O had 1 Si at 1.65 Å, 2 Be at 1.67 Å and 1 Na at 2.30 Å.", "At a charge of +1, HSE06 leaves a force of 0.7 eV/Å, net of any in the perfect cell, on an atom of a localised state that misses being stable by 0.21 eV, so that state might gain up to some tenths of an eV by relaxing.", "HSE06 often makes so wide a gap too narrow, by a few tenths of an eV or, in the widest, by over 2 eV, so levels may lie further from one edge or both than is given, and one just inside the true gap may be missed."], "on_the_method": {"known_error": "Only two deep acceptors' levels were checked, which were 0.06 and 0.13 eV deeper than measured."}}, "run_times": {"this_property": ["Our DFT code, r²SCAN single point (32 atoms, 32 k-points): 15 s on 4 vCPUs (Intel Xeon 6975P-C).", "Our DFT code, HSE06 single point with band energies (32 atoms, 18 k-points, bands at 1 k-point): 2.2 min on 16 vCPUs (Intel Xeon).", "Our DFT code, r²SCAN single point with band energies (32 atoms, 72 k-points, bands at 4 k-points): 41 s on 4 vCPUs (Intel Xeon Platinum 8488C).", "Our DFT code, r²SCAN DFPT Γ-point phonons, permittivity and Born charges with their ground state (32 atoms, 32 k-points, further k-points of its own for the field's response): 40 s on 16 vCPUs (AMD EPYC).", "pydefect, finite-size charge corrections, 12 runs: 2 to 3 s each on 4 vCPUs, summing to 26 s.", "Its runs, timed or not, include those on the perfect crystal, and the semilocal search for the defect's structures."]}}